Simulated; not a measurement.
{"series": "Capture at the levels of F_i–H_i in monoclinic HfO₂", "what_changes": "the charge", "about": "These values are gathered from the members' own records, and the series may have further members that aren't given here. A pair of members is compared in the methods that have both. The methods disagree on it if two put it in opposite orders, each by more than any stated margin, and it's otherwise too close to tell if one is within that margin. Signs are counted likewise. A percentage is null where the mean size is within the margin. Agreement between methods doesn't show that they're right.", "quantities": [{"quantity": "the level above the valence band, in eV", "methods_and_checks": ["DFT, in supercells of 120 to 224 sites, with the screened hybrid HSE06, r²SCAN with 1/ε∞ of exact exchange (DD-r²SCAN), the middle-range hybrid HISS and plain r²SCAN. Each has its own band edges and its own curves, along the line between the two charges' minima. A small v is a vacancy. HSE06's levels passed their lab check, missing 55 measured ones, mostly in Si, Ge and GaN, by 0.13 eV on average (10% of the gap), while HISS's and r²SCAN's failed it. HSE06's differences within a host missed by 0.14 eV, nearly their own mean size, its only three in oxides were about 0.4 eV too shallow, and no gate oxide or silicon nitride was checked."], "members": [{"member": "(+1/0)", "HSE06": 0.95, "DD-r²SCAN": 1.43, "HISS": 1.45, "r²SCAN": 0.33}, {"member": "(0/-1)", "note": "-1 is never the stable charge. It's outside the gap in r²SCAN.", "HSE06": 5.59, "DD-r²SCAN": 6.1, "HISS": 6.35, "r²SCAN": 4.71}], "agreement": {"margin": 0.03, "all methods": {"on_each_member's_sign": {"agree": 2, "disagree": 0}, "on_each_pair's_order": {"disagree": 0}}, "DD-r²SCAN against HSE06": {"on_each_member's_sign": {"agree": 2, "disagree": 0}, "on_each_pair's_order": {"disagree": 0}, "mean_difference": 0.495, "mean_absolute_difference_as_percent_of_the_mean_size": 15.1, "mean_absolute_difference_in_changes_between_members_as_percent_of_their_mean_size": 0.6}, "HISS against HSE06": {"on_each_member's_sign": {"agree": 2, "disagree": 0}, "on_each_pair's_order": {"disagree": 0}, "mean_difference": 0.63, "mean_absolute_difference_as_percent_of_the_mean_size": 19.3, "mean_absolute_difference_in_changes_between_members_as_percent_of_their_mean_size": 5.6}, "r²SCAN against HSE06": {"on_each_member's_sign": {"agree": 2, "disagree": 0}, "on_each_pair's_order": {"disagree": 0}, "mean_difference": -0.75, "mean_absolute_difference_as_percent_of_the_mean_size": 22.9, "mean_absolute_difference_in_changes_between_members_as_percent_of_their_mean_size": 5.6}}}, {"quantity": "the mean of the two charges' relaxation energies, in eV", "methods_and_checks": ["DFT, in supercells of 120 to 224 sites, with the screened hybrid HSE06, r²SCAN with 1/ε∞ of exact exchange (DD-r²SCAN), the middle-range hybrid HISS and plain r²SCAN. Each has its own band edges and its own curves, along the line between the two charges' minima. A small v is a vacancy. These missed their lab check: 20 in HSE06, mostly in GaN, were too large by 0.17 eV on average (53% of their mean), as an offset and not a factor, though changes within a host were good to 28%."], "members": [{"member": "(+1/0)", "note": "HSE06's, DD-r²SCAN's and r²SCAN's rest on an extended curve.", "HSE06": 1.53, "DD-r²SCAN": 1.62, "HISS": 1.7, "r²SCAN": 1.33}, {"member": "(0/-1)", "note": "-1 is never the stable charge. HSE06's, DD-r²SCAN's, HISS's and r²SCAN's rest on an extended curve.", "HSE06": 0.85, "DD-r²SCAN": 0.96, "HISS": 0.99}]}, {"quantity": "the classical barrier to capturing an electron, in eV, where the level is in the gap and the curves give one under 2.5", "methods_and_checks": ["DFT, in supercells of 120 to 224 sites, with the screened hybrid HSE06, r²SCAN with 1/ε∞ of exact exchange (DD-r²SCAN), the middle-range hybrid HISS and plain r²SCAN. Each has its own band edges and its own curves, along the line between the two charges' minima. A small v is a vacancy. These missed their lab check: half of 16 in HSE06 were 0.12 to 2.3 eV where the measured activation energy is under 0.09, so a high one doesn't show that the real capture is slow."], "members": [{"member": "(+1/0)"}, {"member": "(0/-1)", "note": "-1 is never the stable charge. HSE06's, DD-r²SCAN's and HISS's rest on an extended curve.", "DD-r²SCAN": 0.04}]}]}